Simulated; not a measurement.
{"formula": "Ca2CuUS5", "space_group": "Cmc2_1", "property": "Bader charges", "method": {"name": "r²SCAN, with Bader's analysis of the density", "program": "our DFT code", "known_error": "In our tests on over 100 crystals, our DFT code's and VASP's mean charges of an element differed by 0.01 e in the median, and by about 0.3 e at most, in perchlorates, where our DFT code's match a calculation with all the electrons."}, "notes": ["Sites are numbered by element in the order of the structure's list, and are given only where an element's atoms differ by 0.05 e or more.", "A Bader charge is not an oxidation state: in a salt it's usually smaller, and in an alloy it also counts how the atoms share the space.", "Our own script averages the atoms' charges, and gives any maximum of the density on a bond between two like atoms of a non-metal or metalloid to those atoms.", "The values leave out spin–orbit coupling.", "The remaining notes are on the crystal's structure and ground state.", "A partly filled 5f shell has several states in r²SCAN, and a calculation can end in one that is up to 0.1 eV per atom above the lowest, with another gap and another ranking of the magnetic orders.", "The ground state's moments on uranium are the spins alone, without the orbital moments that spin–orbit coupling brings. The real moments on uranium, and their order, may be quite different, or they may vanish.", "r²SCAN puts the filled 5f levels of uranium too high and the empty ones too low, so the real gap may be much wider than r²SCAN's.", "With spin–orbit coupling a gap in r²SCAN is usually too narrow, so it needn't be nearer the real one than the gap without.", "r²SCAN can choose the wrong magnetic order, or give one to a crystal that really has none."], "caution": "The crystal's structure or ground state is in some doubt; see the notes after the results.", "structure": {"cell": {"a": 3.978, "b": 16.036, "c": 13.15}, "sites": [["Ca", "4a", 0, 0.0832, 0], ["Ca", "4a", 0, 0.0902, 0.2947], ["Cu", "4a", 0, 0.4184, 0.2464], ["U", "4a", 0, 0.214, 0.6344], ["S", "4a", 0, 0.0549, 0.6535], ["S", "4a", 0, 0.2728, 0.0016], ["S", "4a", 0, 0.2775, 0.2696], ["S", "4a", 0, 0.3758, 0.6451], ["S", "4a", 0, 0.4986, 0.3908]], "relaxed_in": "r²SCAN", "starting_structure": "a calculated one from the Alexandria database"}, "values": {"mean_charges_e": {"Ca": 1.54, "Cu": 0.5, "U": 2.15, "S": -1.15}, "charges_of_unlike_sites_e": {"S1": -1.03, "S2": -1.08, "S3": -1.03, "S4": -1.25, "S5": -1.35}, "mean_basin_volumes_Å3": {"Ca": 14.3, "Cu": 13.6, "U": 18.4, "S": 29.8}}, "ground_state": {"method": "r²SCAN", "program": "our DFT code", "energy_above_hull_meV_per_atom": 46, "magnetic_order": "antiferromagnetic"}, "notes_on_the_results": {"notes": ["The remaining notes are on the crystal's structure and ground state.", "The ground state's band edges weren't searched for again with spin–orbit coupling, so its gap with that may be too wide."]}, "run_times": {"this_property": ["Our DFT code, r²SCAN single point with Bader charges (36 atoms, 72 k-points, spin-polarised): 9.9 min on 16 vCPUs (Intel Xeon)."]}}